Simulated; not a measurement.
{"series": "CH2CHCH* → CHCHCH* + H*, on the clean faces of conductors", "what_changes": "the face", "about": "These values are gathered from the members' own records, and the series may have further members that aren't given here. A pair of members is compared in the methods that have both. The methods disagree on it if two put it in opposite orders, each by more than any stated margin, and it's otherwise too close to tell if one is within that margin. Signs are counted likewise. A percentage is null where the mean size is within the margin. Agreement between methods doesn't show that they're right.", "quantities": [{"quantity": "the reaction's energy, in eV", "methods_and_checks": ["Plane-wave PAW DFT. rev-vdW-DF2 made the structures and vibrations, from starts that learned potentials proposed, and r²SCAN+rVV10, optB88-vdW and RPBE are single points on those structures. optB88-vdW is close kin to rev-vdW-DF2, so their agreement shows little, and RPBE has no dispersion, so it binds large fragments too weakly. A star marks what is adsorbed. Each fragment is alone in its cell on a clean face, where a film that grows is crowded and rough. Energies are electronic, with no zero-point energy unless they say so. Against 9 binding energies of H, O and small molecules on Ru, Rh and Ir, derived from measurements, the mean absolute error was 0.33 eV (29% of the mean size) in rev-vdW-DF2, 0.49 (43%) in r²SCAN+rVV10, 0.33 (29%) in optB88-vdW and 0.29 (25%) in RPBE. In rev-vdW-DF2, all of them were too strong. RPBE's error is mostly that of NH₃ and two alkanes, which it binds too weakly or not at all. In rev-vdW-DF2, 7 differences between them of over 0.2 eV (0.61 on average) were 25% off, and 100% had the right sign. So rev-vdW-DF2 missed our pass mark (0.2 eV and 25%, with differences under 50% off and 85% right in sign). Trends between faces are barely tested. No measured case had a halogen, a precursor or a large ligand, or was on Mo or a compound."], "members": [{"member": "C54-TiSi₂(111)", "rev-vdW-DF2": -0.04, "r²SCAN+rVV10": -0.03, "optB88-vdW": -0.07, "RPBE": 0.06}, {"member": "C54-TiSi₂(131)", "rev-vdW-DF2": 0.11, "r²SCAN+rVV10": 0.13, "optB88-vdW": 0.14, "RPBE": 0.28}, {"member": "Co(0001)", "rev-vdW-DF2": -0.1, "r²SCAN+rVV10": 0.04, "optB88-vdW": -0.07, "RPBE": 0.01}, {"member": "CoAl(110)", "rev-vdW-DF2": -0.19, "r²SCAN+rVV10": -0.3, "optB88-vdW": -0.18, "RPBE": 0.07}, {"member": "CoSi₂(110)", "rev-vdW-DF2": -0.37, "r²SCAN+rVV10": -0.55, "optB88-vdW": -0.32, "RPBE": -0.28}, {"member": "CoSi₂(111)", "rev-vdW-DF2": 0.1, "r²SCAN+rVV10": 0.05, "optB88-vdW": 0.13, "RPBE": 0.08}, {"member": "Cu(111)", "rev-vdW-DF2": 0.44, "r²SCAN+rVV10": 0.32, "optB88-vdW": 0.48, "RPBE": 0.51}, {"member": "HfN(100)", "rev-vdW-DF2": 0.25, "r²SCAN+rVV10": -0.01, "optB88-vdW": 0.14, "RPBE": 0.19}, {"member": "Ir(100)", "rev-vdW-DF2": -0.57, "r²SCAN+rVV10": -0.63, "optB88-vdW": -0.56, "RPBE": -0.53}, {"member": "IrAl(110)", "rev-vdW-DF2": -0.42, "r²SCAN+rVV10": -0.5, "optB88-vdW": -0.4, "RPBE": -0.44}, {"member": "IrSi(011)", "rev-vdW-DF2": 0.18, "r²SCAN+rVV10": 0.02, "optB88-vdW": 0.28, "RPBE": 0.19}, {"member": "MnP-type RhSi(011)", "rev-vdW-DF2": 0.23, "r²SCAN+rVV10": 0.2, "optB88-vdW": 0.19, "RPBE": 0.24}, {"member": "Mo(110)", "rev-vdW-DF2": -0.43, "r²SCAN+rVV10": -0.51, "optB88-vdW": -0.37, "RPBE": -0.35}, {"member": "Mo₅Si₃(110)", "rev-vdW-DF2": -0.18, "r²SCAN+rVV10": -0.21, "optB88-vdW": -0.16, "RPBE": -0.04}, {"member": "Ni(111)", "rev-vdW-DF2": -0.13, "r²SCAN+rVV10": -0.06, "optB88-vdW": -0.11, "RPBE": -0.05}, {"member": "NiAl(100)", "rev-vdW-DF2": -0.62, "r²SCAN+rVV10": -0.79, "optB88-vdW": -0.67, "RPBE": -0.6}, {"member": "NiAl(110)", "rev-vdW-DF2": 0.04, "r²SCAN+rVV10": -0.08, "optB88-vdW": 0.07, "RPBE": 0.17}, {"member": "NiSi(010)", "rev-vdW-DF2": 0.12, "r²SCAN+rVV10": 0.06, "optB88-vdW": 0.13, "RPBE": 0.14}, {"member": "NiSi(111)", "rev-vdW-DF2": -0.31, "r²SCAN+rVV10": -0.37, "optB88-vdW": -0.37, "RPBE": -0.31}, {"member": "NiSi₂(111)", "rev-vdW-DF2": 0.3, "r²SCAN+rVV10": 0.25, "optB88-vdW": 0.32, "RPBE": 0.43}, {"member": "Ni₂Al₃(10-11)", "rev-vdW-DF2": -0.25, "r²SCAN+rVV10": -0.31, "optB88-vdW": -0.31, "RPBE": -0.08}, {"member": "Pt(111)", "rev-vdW-DF2": 0.14, "r²SCAN+rVV10": -0.01, "optB88-vdW": 0.26, "RPBE": 0.27}, {"member": "PtSi(011)", "rev-vdW-DF2": 0.27, "r²SCAN+rVV10": 0.21, "optB88-vdW": 0.32, "RPBE": 0.39}, {"member": "Rh(100)", "rev-vdW-DF2": -0.24, "r²SCAN+rVV10": -0.28, "optB88-vdW": -0.22, "RPBE": -0.19}, {"member": "Rh(211)", "rev-vdW-DF2": -0.28, "r²SCAN+rVV10": -0.38, "optB88-vdW": -0.21, "RPBE": -0.09}, {"member": "RhAl(110)", "rev-vdW-DF2": 0.03, "r²SCAN+rVV10": 0.0, "optB88-vdW": 0.09, "RPBE": 0.14}, {"member": "RuAl(100)", "rev-vdW-DF2": 0.11, "r²SCAN+rVV10": 0.24, "optB88-vdW": 0.03, "RPBE": 0.18}, {"member": "TaSi₂(10-12)", "rev-vdW-DF2": -0.4, "r²SCAN+rVV10": -0.47, "optB88-vdW": -0.43, "RPBE": -0.32}, {"member": "TiN(100)", "rev-vdW-DF2": 1.02, "r²SCAN+rVV10": 0.96, "optB88-vdW": 0.94, "RPBE": 1.05}, {"member": "hexagonal MoSi₂(10-11)", "rev-vdW-DF2": -0.55, "r²SCAN+rVV10": -0.57, "optB88-vdW": -0.5, "RPBE": -0.32}, {"member": "tetragonal MoSi₂(112)", "rev-vdW-DF2": 0.35, "r²SCAN+rVV10": 0.34, "optB88-vdW": 0.29, "RPBE": 0.27}, {"member": "tetragonal WSi₂(112)", "rev-vdW-DF2": 0.19, "r²SCAN+rVV10": 0.18, "optB88-vdW": 0.13, "RPBE": 0.1}, {"member": "δ-Ni₂Si(100)", "rev-vdW-DF2": 0.05, "r²SCAN+rVV10": -0.02, "optB88-vdW": 0.14, "RPBE": 0.14}, {"member": "η₂-CuAl(001)", "rev-vdW-DF2": 0.33, "r²SCAN+rVV10": 0.34, "optB88-vdW": 0.29, "RPBE": 0.42}, {"member": "θ-CuAl₂(001)", "rev-vdW-DF2": 0.29, "r²SCAN+rVV10": 0.5, "optB88-vdW": 0.14, "RPBE": 0.27}, {"member": "θ-CuAl₂(101)", "note": "CHCHCH* moves an atom of the slab by 1.05 Å, so it doesn't simply lie on the face as that was cut.", "rev-vdW-DF2": 0.28, "r²SCAN+rVV10": 0.22, "optB88-vdW": 0.27, "RPBE": 0.29}], "agreement": {"margin": 0.05, "all methods but RPBE": {"on_each_member's_sign": {"agree": 26, "disagree": 1, "too_close_to_tell": 9}, "on_each_pair's_order": {"agree": 484, "disagree": 36, "too_close_to_tell": 110}}, "all methods": {"on_each_member's_sign": {"agree": 23, "disagree": 3, "too_close_to_tell": 10}, "on_each_pair's_order": {"agree": 460, "disagree": 49, "too_close_to_tell": 121}}, "r²SCAN+rVV10 against rev-vdW-DF2": {"on_each_member's_sign": {"agree": 27, "disagree": 0, "too_close_to_tell": 9}, "on_each_pair's_order": {"agree": 524, "disagree": 13, "too_close_to_tell": 93}, "mean_difference": -0.0492, "mean_absolute_difference_as_percent_of_the_mean_size": 29.8, "mean_absolute_difference_in_changes_between_members_as_percent_of_their_mean_size": 25.0}, "optB88-vdW against rev-vdW-DF2": {"on_each_member's_sign": {"agree": 31, "disagree": 0, "too_close_to_tell": 5}, "on_each_pair's_order": {"agree": 525, "disagree": 7, "too_close_to_tell": 98}, "mean_difference": 0.00222, "mean_absolute_difference_as_percent_of_the_mean_size": 18.2, "mean_absolute_difference_in_changes_between_members_as_percent_of_their_mean_size": 17.9}, "RPBE against rev-vdW-DF2": {"on_each_member's_sign": {"agree": 28, "disagree": 1, "too_close_to_tell": 7}, "on_each_pair's_order": {"agree": 514, "disagree": 12, "too_close_to_tell": 104}, "mean_difference": 0.0706, "mean_absolute_difference_as_percent_of_the_mean_size": 31.5, "mean_absolute_difference_in_changes_between_members_as_percent_of_their_mean_size": 24.2}}}, {"quantity": "the barrier, as the rise from the reactants to the highest of them, the top and the products, in eV", "methods_and_checks": ["Plane-wave PAW DFT. rev-vdW-DF2 made the structures and vibrations, from starts that learned potentials proposed, and r²SCAN+rVV10, optB88-vdW and RPBE are single points on those structures. optB88-vdW is close kin to rev-vdW-DF2, so their agreement shows little, and RPBE has no dispersion, so it binds large fragments too weakly. A star marks what is adsorbed. Each fragment is alone in its cell on a clean face, where a film that grows is crowded and rough. Energies are electronic, with no zero-point energy unless they say so. Against 15 barriers of small molecules on Ru, Rh, Ir and NiAl, derived from measurements (three are those of functionals that match molecular beams, one of them RPBE), the mean absolute error was 0.41 eV (46% of the mean size) in rev-vdW-DF2, 0.50 (55%) in r²SCAN+rVV10, 0.35 (39%) in optB88-vdW and 0.16 (18%) in RPBE. On average rev-vdW-DF2 put the 7 from the gas 0.56 eV (77%) too low, the 5 splittings on the surface 0.29 eV (31%) too low and the 3 recombinations 0.28 eV (22%) too high. In rev-vdW-DF2, 29 differences between them of over 0.2 eV (0.87 on average) were 58% off, and 86% had the right sign. So rev-vdW-DF2 missed our pass mark (0.2 eV and 25%, with differences under 50% off and 85% right in sign). RPBE met it. Trends between faces are barely tested. No measured case had a halogen, a precursor or a large ligand, or was on Mo or a silicide."], "members": [{"member": "C54-TiSi₂(111)", "note": "The top moves an atom of the slab by 0.77 Å, so it doesn't simply lie on the face as that was cut.", "rev-vdW-DF2": 0.72, "r²SCAN+rVV10": 0.82, "optB88-vdW": 0.76}, {"member": "C54-TiSi₂(131)", "rev-vdW-DF2": 0.68, "r²SCAN+rVV10": 0.68, "optB88-vdW": 0.75, "RPBE": 0.84}, {"member": "Co(0001)", "rev-vdW-DF2": 0.41, "r²SCAN+rVV10": 0.61, "optB88-vdW": 0.44, "RPBE": 0.51}, {"member": "CoAl(110)", "rev-vdW-DF2": 0.41, "r²SCAN+rVV10": 0.32, "optB88-vdW": 0.43, "RPBE": 0.54}, {"member": "CoSi₂(110)", "r²SCAN+rVV10": 0.87, "optB88-vdW": 0.97, "RPBE": 0.92}, {"member": "CoSi₂(111)", "rev-vdW-DF2": 0.56, "r²SCAN+rVV10": 0.53, "optB88-vdW": 0.6, "RPBE": 0.56}, {"member": "Cu(111)", "rev-vdW-DF2": 1.05, "r²SCAN+rVV10": 1.02, "optB88-vdW": 1.1, "RPBE": 1.13}, {"member": "HfN(100)", "rev-vdW-DF2": 0.98, "r²SCAN+rVV10": 0.9, "optB88-vdW": 0.97, "RPBE": 1.08}, {"member": "Ir(100)", "rev-vdW-DF2": 0.08, "r²SCAN+rVV10": 0.07, "optB88-vdW": 0.1, "RPBE": 0.1}, {"member": "IrAl(110)", "rev-vdW-DF2": 0.36, "r²SCAN+rVV10": 0.29, "optB88-vdW": 0.44, "RPBE": 0.38}, {"member": "IrSi(011)", "rev-vdW-DF2": 0.66, "r²SCAN+rVV10": 0.6, "optB88-vdW": 0.81, "RPBE": 0.72}, {"member": "MnP-type RhSi(011)", "rev-vdW-DF2": 0.7, "r²SCAN+rVV10": 0.74, "optB88-vdW": 0.78, "RPBE": 0.8}, {"member": "Mo(110)", "rev-vdW-DF2": 0.39, "r²SCAN+rVV10": 0.4, "optB88-vdW": 0.41, "RPBE": 0.4}, {"member": "Mo₅Si₃(110)", "r²SCAN+rVV10": 0.93, "optB88-vdW": 0.9, "RPBE": 0.82}, {"member": "Ni(111)", "rev-vdW-DF2": 0.45, "r²SCAN+rVV10": 0.5, "optB88-vdW": 0.49, "RPBE": 0.51}, {"member": "NiAl(100)", "rev-vdW-DF2": 0.88, "optB88-vdW": 0.88, "RPBE": 0.88}, {"member": "NiAl(110)", "rev-vdW-DF2": 0.65, "r²SCAN+rVV10": 0.66, "optB88-vdW": 0.68, "RPBE": 0.71}, {"member": "NiSi(010)", "rev-vdW-DF2": 1.03, "r²SCAN+rVV10": 1.09, "optB88-vdW": 1.01, "RPBE": 0.97}, {"member": "NiSi(111)", "rev-vdW-DF2": 0.84, "optB88-vdW": 0.87, "RPBE": 0.9}, {"member": "NiSi₂(111)", "rev-vdW-DF2": 1.17, "r²SCAN+rVV10": 1.2, "optB88-vdW": 1.24, "RPBE": 1.34}, {"member": "Ni₂Al₃(10-11)", "rev-vdW-DF2": 1.1, "r²SCAN+rVV10": 1.26, "optB88-vdW": 1.07, "RPBE": 1.21}, {"member": "Pt(111)", "rev-vdW-DF2": 0.8, "r²SCAN+rVV10": 0.71, "optB88-vdW": 0.92, "RPBE": 0.92}, {"member": "PtSi(011)", "rev-vdW-DF2": 1.55, "r²SCAN+rVV10": 1.66, "optB88-vdW": 1.58, "RPBE": 1.65}, {"member": "Rh(100)", "rev-vdW-DF2": 0.26, "r²SCAN+rVV10": 0.26, "optB88-vdW": 0.3, "RPBE": 0.3}, {"member": "Rh(211)", "rev-vdW-DF2": 0.45, "r²SCAN+rVV10": 0.4, "optB88-vdW": 0.57, "RPBE": 0.66}, {"member": "RhAl(110)", "rev-vdW-DF2": 0.56, "r²SCAN+rVV10": 0.57, "optB88-vdW": 0.58, "RPBE": 0.65}, {"member": "RuAl(100)", "rev-vdW-DF2": 1.37, "r²SCAN+rVV10": 1.52, "optB88-vdW": 1.34, "RPBE": 1.45}, {"member": "TaSi₂(10-12)", "rev-vdW-DF2": 0.67, "r²SCAN+rVV10": 0.72, "optB88-vdW": 0.68, "RPBE": 0.74}, {"member": "TiN(100)", "rev-vdW-DF2": 1.29, "r²SCAN+rVV10": 1.56, "optB88-vdW": 1.53, "RPBE": 1.72}, {"member": "hexagonal MoSi₂(10-11)", "rev-vdW-DF2": 0.53, "r²SCAN+rVV10": 0.59, "optB88-vdW": 0.62, "RPBE": 0.74}, {"member": "tetragonal MoSi₂(112)", "rev-vdW-DF2": 1.42, "r²SCAN+rVV10": 1.51, "optB88-vdW": 1.36, "RPBE": 1.44}, {"member": "tetragonal WSi₂(112)", "rev-vdW-DF2": 1.51, "r²SCAN+rVV10": 1.63, "optB88-vdW": 1.46, "RPBE": 1.53}, {"member": "δ-Ni₂Si(100)", "rev-vdW-DF2": 0.55, "r²SCAN+rVV10": 0.56, "optB88-vdW": 0.6, "RPBE": 0.66}, {"member": "η₂-CuAl(001)", "rev-vdW-DF2": 1.12, "r²SCAN+rVV10": 1.2, "optB88-vdW": 1.13, "RPBE": 1.19}, {"member": "θ-CuAl₂(001)", "rev-vdW-DF2": 1.11, "r²SCAN+rVV10": 1.36, "optB88-vdW": 1.02, "RPBE": 1.11}, {"member": "θ-CuAl₂(101)", "note": "CHCHCH* moves an atom of the slab by 1.05 Å, so it doesn't simply lie on the face as that was cut. The top moves an atom of the slab by 1.04 Å, so it doesn't simply lie on the face as that was cut.", "rev-vdW-DF2": 1.17, "r²SCAN+rVV10": 1.1, "optB88-vdW": 1.24, "RPBE": 1.16}]}]}